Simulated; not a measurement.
{"formula": "Cs2ZrSe3", "space_group": "Cmcm", "property": "phonon spectrum", "method": {"name": "harmonic phonons by finite displacements in r²SCAN+rVV10", "program": "The DFT code for the forces and phonopy 4.13 for the interpolation, with our own scripts for the force constants and sums", "known_error": "In our tests of r²SCAN on insulators without moments, the highest optical frequency at Γ, without any longitudinal shift, was typically 1.3% from the measured one (91 crystals) and the entropy at 298 K 1.2% (62), with nine in ten within about 6 and 4%, but one soft polar mode was 30% too low."}, "notes": ["The force constants are from frozen waves at 6 distinct wavevectors, on a superlattice that is at least 14 Å across.", "The LO–TO splitting is from Born charges and ε∞ found by perturbation theory with r²SCAN.", "The optical frequencies at Γ are without the shift of the longitudinal modes.", "The sums over the modes are given whether or not the crystal survives to each temperature, and leave out anharmonicity and thermal expansion.", "An instability between the calculated wavevectors could be missed, as could a weak one to a uniform strain.", "The Debye temperature is that of a Debye spectrum with the same mean frequency, and can lie far from the usual one, which rests on the sound waves.", "The dispersion's lines are in the reciprocal axes of the conventional cell, and run from Γ up to the wave that doubles the primitive cell. A point with * is interpolated, which is least sure for the lowest branches, and can make a real mode imaginary. At ζ = 0 the longitudinal modes have their shift for that direction.", "A negative frequency is an imaginary one.", "Wavevectors q are in the reciprocal axes of the conventional cell.", "The remaining notes are on the crystal's structure and ground state.", "The gap in r²SCAN+rVV10 is typically 20 to 30% too narrow, by our tests."], "structure": {"cell": {"a": 13.004, "b": 9.535, "c": 7.125}, "sites": [["Cs", "8g", 0.1539, 0.1642, 0.25], ["Zr", "4c", 0, 0.5821, 0.25], ["Se", "4c", 0, 0.8426, 0.25], ["Se", "8e", 0.3612, 0, 0]], "relaxed_in": "r²SCAN+rVV10", "starting_structure": "a calculated one from the Materials Project"}, "values": {"has_imaginary_modes": false, "highest_frequency_cm-1": 308, "optical_frequencies_at_gamma_cm-1": [32, 37, 39, 43, 48, 51, 56, 56, 58, 60, 61, 62, 64, 71, 71, 84, 85, 91, 95, 103, 112, 123, 132, 152, 152, 170, 202, 214, 216, 240, 262, 288, 296], "highest_longitudinal_frequency_at_gamma_cm-1": 308, "frequencies_at_zone_boundary_cm-1": {"q = (1/2, 1/2, 0)": [14, 26, 28, 35, 38, 41, 43, 47, 50, 50, 52, 60, 61, 62, 66, 66, 70, 72, 73, 87, 95, 95, 104, 113, 123, 131, 152, 152, 170, 202, 214, 216, 240, 266, 297, 301], "q = (1/2, 1/2, 1/2)": [23, 23, 31, 31, 41, 41, 47, 47, 54, 54, 59, 59, 62, 62, 68, 68, 79, 79, 84, 84, 87, 87, 106, 106, 122, 122, 172, 172, 201, 201, 228, 228, 240, 240, 292, 292], "q = (0, 0, 1/2)": [24, 24, 35, 35, 45, 45, 48, 48, 52, 52, 55, 55, 61, 61, 69, 69, 79, 79, 83, 83, 89, 89, 104, 104, 123, 123, 171, 171, 201, 201, 227, 227, 246, 246, 290, 290], "q = (1, 0, 0)": [27, 27, 27, 28, 31, 38, 41, 46, 46, 52, 59, 59, 61, 62, 67, 68, 69, 77, 78, 80, 92, 95, 105, 112, 122, 130, 152, 152, 170, 204, 214, 216, 240, 270, 287, 301], "q = (1, 0, 1/2)": [32, 32, 33, 33, 37, 37, 46, 46, 52, 52, 53, 53, 55, 55, 66, 66, 85, 85, 85, 85, 88, 88, 106, 106, 126, 126, 172, 172, 201, 201, 229, 229, 236, 236, 291, 291]}, "dispersion_cm-1": {"(ζ, 0, 0)": {"ζ = 0": [0, 0, 0, 32, 37, 39, 43, 48, 51, 56, 58, 58, 60, 61, 64, 71, 71, 72, 85, 91, 93, 95, 103, 112, 123, 132, 152, 152, 170, 202, 214, 216, 240, 275, 288, 296], "ζ = 1/2*": [15, 18, 32, 32, 36, 38, 43, 44, 46, 52, 57, 59, 61, 63, 66, 67, 69, 74, 80, 90, 92, 95, 105, 112, 122, 131, 152, 152, 170, 203, 214, 216, 240, 272, 287, 299], "ζ = 1": [27, 27, 27, 28, 31, 38, 41, 46, 46, 52, 59, 59, 61, 62, 67, 68, 69, 77, 78, 80, 92, 95, 105, 112, 122, 130, 152, 152, 170, 204, 214, 216, 240, 270, 287, 301]}, "(0, ζ, 0)": {"ζ = 0": [0, 0, 0, 32, 37, 39, 43, 48, 51, 56, 56, 58, 60, 62, 62, 64, 71, 71, 84, 91, 95, 99, 103, 112, 123, 132, 152, 152, 170, 202, 214, 216, 240, 262, 296, 308], "ζ = 1/2*": [-3, 27, 28, 35, 37, 38, 42, 44, 48, 52, 56, 58, 62, 64, 66, 66, 70, 71, 79, 84, 94, 95, 106, 112, 123, 131, 152, 152, 170, 202, 214, 216, 240, 266, 294, 305], "ζ = 1": [27, 27, 27, 28, 31, 38, 41, 46, 46, 52, 59, 59, 61, 62, 67, 68, 69, 77, 78, 80, 92, 95, 105, 112, 122, 130, 152, 152, 170, 204, 214, 216, 240, 270, 287, 301]}, "(0, 0, ζ)": {"ζ = 0": [0, 0, 0, 32, 39, 41, 43, 48, 51, 56, 56, 58, 60, 61, 62, 66, 71, 71, 84, 85, 91, 95, 103, 112, 123, 132, 152, 152, 202, 214, 216, 239, 240, 262, 288, 296], "ζ = 1/4*": [13, 19, 33, 34, 38, 43, 44, 51, 51, 54, 56, 56, 58, 62, 64, 71, 74, 78, 84, 85, 88, 89, 99, 112, 119, 131, 159, 166, 201, 208, 213, 243, 244, 251, 288, 294], "ζ = 1/2": [24, 24, 35, 35, 45, 45, 48, 48, 52, 52, 55, 55, 61, 61, 69, 69, 79, 79, 83, 83, 89, 89, 104, 104, 123, 123, 171, 171, 201, 201, 227, 227, 246, 246, 290, 290]}}, "density_of_states": {"bin_width_cm-1": 20, "percent_of_modes": [2, 13, 21, 14, 13, 5, 4, 2, 4, 1, 8, 2, 4, 1, 5, 1]}, "mean_frequency_cm-1": 110, "mean_frequency_by_element_cm-1": {"Cs": 54, "Zr": 183, "Se": 122}, "debye_temperature_of_the_mean_frequency_K": 211, "widest_gap_cm-1": 20, "branch_groups": [{"branches": 26, "range_cm-1": [0, 132], "kinetic_energy_percent": {"Cs": 46, "Se": 45}}, {"branches": 8, "range_cm-1": [152, 275], "kinetic_energy_percent": {"Se": 69, "Zr": 30}}, {"branches": 2, "range_cm-1": [287, 308], "kinetic_energy_percent": {"Zr": 57, "Se": 43}}], "zero_point_energy_meV_per_atom": 20.4, "vibrational_free_energy_meV_per_atom": {"50 K": 18, "100 K": 9, "200 K": -23, "298 K": -67, "600 K": -246, "1000 K": -543}, "vibrational_entropy_J_per_K_mol_atoms": {"50 K": 11.4, "100 K": 23.1, "200 K": 38.1, "298 K": 47.6, "600 K": 64.7, "1000 K": 77.4}, "isochoric_heat_capacity_J_per_K_mol_atoms": {"50 K": 13.9, "100 K": 19.7, "200 K": 23.2, "298 K": 24.1, "600 K": 24.7, "1000 K": 24.9}, "isochoric_specific_heat_at_298_K_J_per_g_K": 0.244, "mean_on_site_force_constant_N_per_m": {"Cs": 26, "Zr": 222, "Se": 96}, "rms_displacement_along_one_axis_at_298_K_Å": {"Cs": 0.187, "Zr": 0.122, "Se": 0.183}, "rms_displacement_along_one_axis_at_0_K_Å": {"Cs": 0.053, "Zr": 0.04, "Se": 0.053}, "rms_displacement_by_axis_at_298_K_Å": {"Cs": {"a": 0.195, "b": 0.172, "c": 0.194}, "Zr": {"a": 0.148, "b": 0.111, "c": 0.101}, "Se": {"a": 0.218, "b": 0.174, "c": 0.15}}}, "ground_state": {"method": "r²SCAN+rVV10", "program": "dft", "energy_above_hull_meV_per_atom": 0, "magnetic_order": "none"}, "notes_on_the_results": {"notes": ["The zone's boundary is listed only where a wave doubles the cell. The softest mode there has 60% of its kinetic energy on Se and 39% on Cs. Se moves furthest."]}, "run_times": {"this_property": ["r²SCAN+rVV10 single point (12 atoms, 64 k-points): 23 s on 4 vCPUs (AMD EPYC).", "r²SCAN+rVV10 single point, 48 runs: from 12 s (12 atoms, 64 k-points) to 47 s (24 atoms, 32 k-points) on 16 vCPUs (AMD EPYC), summing to 25 min.", "r²SCAN DFPT permittivity and Born charges with their ground state (12 atoms, 36 k-points, 6×6×6 k-mesh for the density and further k-points of its own for the field's response): 98 s on 16 vCPUs (AMD EPYC).", "phonopy, phonon spectrum and thermal properties from given force constants (12 atoms): 3 s on 4 vCPUs (AMD EPYC).", "phonopy, phonon density of states from given force constants (12 atoms): 3 s on 4 vCPUs (AMD EPYC).", "phonopy, phonon dispersion from given force constants (12 atoms): 2 s on 4 vCPUs (AMD EPYC).", "Together these used 7.1 vCPU-hours."]}}